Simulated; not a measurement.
{"formula": "Rb2PdF6", "space_group": "P6_3mc", "property": "band gap", "method": {"name": "HSE06, without phonons or spin–orbit coupling, but for the values that name the coupling", "program": "dft", "known_error": "We have no test on such crystals, and in our tests on nine compounds of Pd, Pt or Ir without moments, none an oxide, fluoride or chloride, HSE06 missed the measured gap by 0.3 eV on average, either way."}, "notes": ["If this gap lies between the filled and the empty d levels of Pd, excitations within that shell can absorb light far below it."], "structure": {"cell": {"a": 5.972, "c": 9.681}, "sites": [["Rb", "2a", 0, 0, 0], ["Rb", "2b", "1/3", "2/3", 0.2291], ["Pd", "2b", "1/3", "2/3", 0.8476], ["F", "6c", 0.178, 0.822, 0.7385], ["F", "6c", 0.484, 0.516, 0.9626]], "relaxed_in": "r²SCAN", "starting_structure": "a calculated one from the Materials Cloud three-dimensional crystals database, as copied in the data set Massive Atomic Diversity"}, "values": {"band_gap_eV": 4.67, "gap_type": "direct", "valence_top_at": "M", "conduction_bottom_at": "M", "least_direct_gap_eV": 4.67, "band_gap_with_spin_orbit_eV": 4.59}, "ground_state": {"method": "r²SCAN", "program": "dft", "energy_above_hull_meV_per_atom": 0, "band_gap_eV": 2.87, "magnetic_order": "none"}, "notes_on_the_results": {"notes": ["The conduction bands are as low at L, to within 0.01 eV.", "The gap with spin–orbit coupling is HSE06's, less the 0.08 eV that the coupling takes from the gap in r²SCAN on this structure."]}, "run_times": {"this_property": ["HSE06 single point with band energies (18 atoms, 48 k-points, bands at 4 k-points): 32 s on 16 vCPUs (AMD EPYC).", "r²SCAN+SOC single point with band energies (18 atoms, 48 k-points, with a search for the band edges over many further k-points): 57 s on 16 vCPUs (AMD EPYC).", "Together these used 24 vCPU-minutes.", "Of these, the runs added for a study of the band edges with spin–orbit coupling (methods run: r²SCAN+SOC) used 15 vCPU-minutes.", "A calculation may also rest on runs that weren't added for it."]}}